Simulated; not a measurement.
{"formula": "Cu2CoSiS4", "space_group": "I-42m", "property": "surface energy and band edges", "of": {"face": "(0 0 1)", "termination": "half a plane of Cu, with 2 S at 1.34 Å beneath it as cut"}, "method": {"name": "r²SCAN on a slab, with HSE06 for the band edges that are marked so", "program": "dft", "known_error": "Magnets with a gap are untested, and on ten faces of other crystals ionisation energies were on average 0.8 eV too low in r²SCAN and 0.4 eV off in HSE06, and up to 1.7 and 1.1 too low."}, "notes": ["The slab was started in the crystal's magnetic order, and no other was tried at the face.", "The moments are sizes, for each element's outermost atoms, however deep those lie. Each is within a sphere whose radius is about 0.4 of its atom's shortest bond, so a change in that bond at the face changes the value by that alone.", "The cut leaves half of one plane on each side, and a face that ends in a whole plane can have very different values.", "The cut breaks 14.8 Cu–S (2.27 Å) bonds per nm², for the two new faces together.", "The slab's atoms weren't shaken in DFT, so any distortion that orders the orbitals at the face may have been missed. In our tests with a U on six faces whose ions have a choice of orbitals, shaking lowered two surface energies, by 12 and 23%.", "The slab is bare and stoichiometric. A learned potential (PET-OMat) chose its cut and starting positions, from which r²SCAN relaxed it, with its middle held. A reconstruction may have been missed.", "The remaining notes are on the crystal's structure and ground state.", "r²SCAN can choose the wrong magnetic order, or give one to a crystal that really has none."], "caution": "Some of these results are doubtful; see the notes after them.", "values": {"surface_energy_J_per_m2": 0.54, "ionisation_energy_eV": 4.82, "electron_affinity_eV": 4.27, "ionisation_energy_hse06_eV": 5.43, "electron_affinity_hse06_eV": 3.46, "gap_at_face_eV": 0.55, "tensile_surface_stress_averaged_over_directions_N_per_m": -0.4, "outer_atoms_move_out_from_slab_middle_A": {"Cu": -1.04}, "moment_within_spheres_of_topmost_atoms_μB": {"Co": 2.3}, "their_moment_within_spheres_in_the_crystal_μB": {"Co": 2.28}}, "structure": {"cell": {"a": 5.195, "c": 10.42}, "sites": [["Cu", "4d", 0, 0.5, 0.25], ["Co", "2a", 0, 0, 0], ["Si", "2b", 0, 0, 0.5], ["S", "8i", 0.2376, 0.2376, 0.3785]], "relaxed_in": "r²SCAN", "starting_structure": "a measured one from the Crystallography Open Database", "slab": {"atoms": 48, "thickness_A": 15.6, "surface_cell": {"a": 5.2, "b": 10.39, "gamma": 90.0}}}, "ground_state": {"method": "r²SCAN", "program": "dft", "energy_above_hull_meV_per_atom": 0, "magnetic_order": "antiferromagnetic"}, "notes_on_the_results": {"notes": ["Relaxing moves Cu atoms by up to 1.0 Å, so the values are of a face that has rearranged, and may no longer end as it was cut.", "The remaining notes are on the crystal's structure and ground state.", "Without a U, the gap in r²SCAN of a compound with moments on an open d shell can be several times too narrow."]}, "run_times": {"this_property": ["The learned potential PET-OMat, first guess at the structure, which DFT may not use (16 atoms): 10 s on 4 vCPUs (AMD EPYC).", "The learned potential PET-OMat, screening and relaxations of candidate slabs, 4 runs: from 55 s (at most 96 atoms, 1 face) to 5.5 min (at most 96 atoms, 12 faces) on 16 vCPUs (AMD EPYC), summing to 9.8 min.", "r²SCAN relaxation in a fixed cell, 7 runs (spin-polarised, cell with vacuum): from 41 s (32 atoms, 15 k-points, 5 steps) to 6.7 min (80 atoms, 18 k-points, 6 steps) on 16 vCPUs (AMD EPYC), summing to 20 min.", "r²SCAN single point, 15 runs (spin-polarised): from 21 s (16 atoms, 126 k-points) to 12 min (80 atoms, 45 k-points, cell with vacuum) on 16 vCPUs (AMD EPYC), summing to 46 min.", "r²SCAN single point with band energies, 4 runs (spin-polarised): from 12 s (16 atoms, 81 k-points, bands at 1 k-point) to 14 min (80 atoms, 45 k-points, bands at 17 k-points, cell with vacuum) on 16 vCPUs (AMD EPYC), summing to 25 min.", "r²SCAN single point with band energies (16 atoms, 30 k-points, bands at 1 k-point, spin-polarised): 21 s on 4 vCPUs (AMD EPYC).", "HSE06 single point with band energies (16 atoms, 30 k-points, bands at 5 k-points, spin-polarised): 40 s on 16 vCPUs (AMD EPYC).", "HSE06 single point, 2 runs (8 k-points, spin-polarised, cell with vacuum): 4.4 min (32 atoms) and 10 min (48 atoms) on 16 vCPUs (AMD EPYC).", "HSE06 single point (64 atoms, 8 k-points, spin-polarised, cell with vacuum): 8.8 min on 32 vCPUs (AMD EPYC).", "Together these used 35 vCPU-hours.", "These runs were for 3 cuts of its faces together."]}}